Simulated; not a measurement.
{"material": "amorphous Ga₇₅Fe₂₅", "nominal_atomic_percent": {"Fe": 25.0, "Ga": 75.0}, "how_its_cells_were_made": "The learned potential PET-OMat-S 1.0 cooled 6 melts of about 100 atoms (starting temperature 1000 to 1200 K) at 8 to 9.1 K/ps, with its pressure corrected to DFT's, to 45% of their starting temperature, and then to 300 K in a few ps. VASP, in r²SCAN at one k-point, with collinear spin from a ferromagnetic start, then relaxed each glass's atoms and volume at 0 K. So fast a quench leaves more disorder than a real glass has, and the composition may really crystallise or unmix.", "cell": "Number 2 of 6. One cell's values scatter about the glass's.", "atoms_in_the_cell": {"Fe": 25, "Ga": 76}, "structure": {"method": "A learned potential's quench, relaxed in r²SCAN by VASP.", "cubic_cell_side_angstrom": 11.706, "positions_angstrom": {"Fe": [[9.2, 9.57, 2.49], [9.58, 9.82, 11.34], [0.11, 0.58, 7.95], [1.66, 7.13, 10.2], [5.71, 7.33, 1.56], [3.12, 10.84, 11.4], [4.68, 10.74, 4.15], [2.86, 3.3, 4.99], [7.46, 9.7, 10.25], [11.64, 1.84, 1.71], [6.3, 7.53, 10.7], [6.94, 1.6, 0.57], [10.34, 7.95, 6.79], [9.79, 4.31, 9.81], [0.13, 11.61, 3.16], [6.13, 0.63, 5.23], [4.04, 3.47, 0.38], [9.64, 3.72, 5.3], [8.59, 11.44, 8.76], [5.91, 9.35, 5.76], [0.9, 6.94, 1.33], [9.88, 4.87, 0.72], [7.67, 5.85, 1.32], [0.76, 2.67, 9.0], [7.74, 2.33, 9.42]], "Ga": [[6.35, 9.27, 8.2], [10.1, 1.87, 9.1], [9.19, 4.72, 3.11], [5.6, 2.94, 10.41], [0.13, 9.05, 2.54], [1.74, 2.23, 6.8], [7.79, 8.46, 0.68], [4.1, 11.64, 9.34], [3.73, 1.15, 4.85], [2.24, 10.68, 3.84], [11.27, 4.19, 7.46], [6.2, 3.52, 1.74], [0.21, 4.6, 2.07], [1.32, 6.57, 3.76], [11.51, 8.47, 11.08], [5.13, 9.61, 11.11], [10.05, 7.3, 1.37], [9.63, 11.25, 4.25], [4.0, 7.21, 10.29], [1.51, 1.99, 3.58], [9.77, 6.02, 5.59], [2.01, 10.75, 7.47], [8.64, 3.73, 7.59], [11.3, 2.9, 11.26], [3.37, 6.95, 2.2], [10.43, 1.83, 6.47], [8.34, 6.22, 10.59], [1.61, 5.05, 8.94], [4.39, 1.08, 0.39], [0.5, 4.12, 4.87], [11.0, 10.91, 9.78], [3.38, 9.07, 5.92], [2.53, 5.39, 0.13], [4.69, 11.2, 6.9], [5.14, 8.4, 3.64], [6.11, 0.93, 2.78], [5.17, 7.0, 6.24], [2.88, 2.97, 10.08], [10.45, 2.11, 3.76], [7.2, 10.29, 3.83], [11.56, 5.74, 10.89], [6.46, 0.26, 10.17], [9.19, 8.82, 8.85], [4.15, 10.48, 1.82], [9.85, 6.27, 8.41], [3.77, 3.56, 2.8], [6.14, 5.52, 3.34], [0.36, 8.08, 8.41], [8.9, 0.6, 11.05], [0.37, 11.67, 5.58], [0.78, 8.84, 5.53], [7.93, 2.1, 4.86], [7.81, 10.89, 6.38], [6.08, 6.3, 8.63], [1.5, 11.68, 1.11], [9.2, 2.29, 1.43], [7.84, 7.91, 6.17], [0.71, 6.35, 6.37], [1.94, 2.74, 0.91], [5.36, 5.45, 0.08], [2.34, 9.41, 9.65], [10.52, 11.34, 1.21], [1.57, 0.54, 10.03], [7.97, 3.73, 11.42], [7.68, 11.08, 1.25], [3.48, 4.39, 7.07], [6.0, 3.89, 8.01], [10.26, 10.41, 7.0], [6.81, 1.32, 7.47], [2.23, 8.8, 0.54], [7.31, 4.79, 5.54], [2.96, 6.98, 7.77], [3.75, 5.56, 4.6], [5.31, 3.01, 5.59], [7.79, 7.63, 3.19], [9.99, 8.58, 4.52]]}}, "density": {"method": "The volume that VASP's r²SCAN gave after the learned potential's quench.", "known_error": "Against 31 measured amorphous metals it was 3% high on average, and its root-mean-square error in a change was 9%.", "g_per_cm3": 6.93}}